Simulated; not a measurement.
{"material": "amorphous Si₁O₁.₂₂N₀.₅₂ on Ga₂AsSb", "family": "amorphous insulators on silicon, germanium and other cubic channels", "design": {"channel": "Ga2AsSb", "host": "Si", "guest": null, "share": 0.3, "nitrogen": 0.3}, "what": "one periodic stack of amorphous Si₁O₁.₂₂N₀.₅₂ and Ga₂AsSb(001), with two interfaces", "formula": "Ga48As20N36O82Sb20Si62", "method": "A stack is periodic, with two abrupt interfaces on Ga₂AsSb(001), and has no native oxide, interlayer, hydrogen or fixed charge. Both of the channel's faces end in Ga. The insulator has just enough extra anions to take the electrons of the faces' cut bonds. The channel is an unstrained, ordered cell of eight atoms, and not a random alloy. The insulator was melted and quenched between the faces by the learned potential PET-MAD, with every mass set to 25 u, under restraints that keep the channel whole, its back bonds free of anions, the anions apart and the film unpolarised. Then r²SCAN relaxed it for up to about eight steps at one k-point, with the channel's inner planes held, and lined up the two sides by the potentials at their atoms. The insulator's edges are medians over 6 cells of the glass alone, which PET-MAD quenched and r²SCAN relaxed. They are from PBE0 with 1/ε∞ of exact exchange, in one snapshot of PET-MAD's zero-point and 300 K vibrations. The channel's edges are HSE06's at r²SCAN's lattice, with the valence edge raised as spin–orbit coupling raises r²SCAN's. The code is our DFT code, but for the channel's lattice and spin–orbit shift and the glass's ε∞, which are VASP's.", "check_against_measurements": {"summary": "This method failed its check, against internal photoemission from one group on 12 channels and photoemission from seven groups on silicon. Between channels, a change in the insulator's conduction edge over the channel's valence edge was 0.68 eV off (root mean square), where 0.5 was allowed and predicting no change gives 0.70. A change of insulator was 0.69 eV off for electrons, against 0.64, and 0.87 for holes, against 0.92. Without silica, both were about twice as far off as predicting no change. Against internal photoemission, the conduction edges of insulators other than silica lay 0.5 eV too low on silicon, on average, and 0.5 eV too high on germanium. Barriers for holes were 0.7 eV too high on average, and Al₂O₃'s and HfO₂'s on silicon 0.9 to 2.3 eV too high. Nine of the alloy channels weren't compared, SiGe among them. The channel's gap, which the barrier for electrons subtracts, is unchecked, as are the density, the permittivity and the bonds.", "properties": {}}, "caveats": ["The potential feels no long-range field, and it sets where the ions near the interface end up, and so the interface's dipole. Melting eight pairs again in r²SCAN moved their mean barriers by up to 0.7 eV, and the standard errors leave that out.", "A stack has a gap if r²SCAN gives it over 0.3 eV at its one k-point. The others are averaged in, and the mean is unsound if they are the majority.", "By our own rule, a cell is partly crystallised if its cations' strongest Bragg peak is over half a perfect crystal's. Glassy ones have 0.15 to 0.4 of it, and some lie between.", "The hybrid's gaps of these glasses can miss those of real films by about 2 eV either way. Silica's is 9.9 eV against a measured 8.9 (Afanas'ev and Stesmans, 2000)."], "this_stack": {"electron_barrier_ev": 3.778, "hole_barrier_ev": 2.392, "r2scan_gap_at_one_k_point_ev": 0.998}, "mean_of_all_stacks": {"electron_barrier_ev": 3.509, "hole_barrier_ev": 2.662, "percent_with_a_gap": 60.0}, "partly_crystallised": false, "strongest_bragg_peak_of_the_cations": 0.195, "mean_atom_of_the_channel_faces": {"bonds_to_insulator_anions": 1.75, "bonds_to_insulator_cations": 0.125, "bonds_along_the_face": 0.0, "share_with_under_four_bonds": 0.25}, "largest_force_left_ev_angstrom": 0.035, "quench_ps": 14.1, "structure_from_learned_potential": {"lattice_angstrom": [[11.814, 0.0, 0.0], [0.0, 11.814, 0.0], [0.0, 0.0, 33.345]], "sites_fractional": [["Ga", 0.0124, 0.0003, 0.4408], ["Ga", 0.3037, 0.3112, 0.4441], ["Ga", 0.9764, 0.4521, 0.4416], ["Ga", 0.2551, 0.7597, 0.4367], ["Ga", 0.5436, 0.0208, 0.4505], ["Ga", 0.7551, 0.2876, 0.4392], ["Ga", 0.5197, 0.5108, 0.4287], ["Ga", 0.6974, 0.7327, 0.4389], ["As", 0.1354, 0.3757, 0.3997], ["Sb", 0.3882, 0.1339, 0.4051], ["As", 0.1281, 0.8796, 0.3975], ["Sb", 0.3717, 0.6287, 0.3911], ["As", 0.6395, 0.387, 0.3883], ["Sb", 0.8826, 0.1393, 0.3984], ["As", 0.6196, 0.8832, 0.3982], ["Sb", 0.8779, 0.6301, 0.4053], ["Ga", 0.0161, 0.2557, 0.3533], ["Ga", 0.2519, 0.0096, 0.3562], ["Ga", 0.0109, 0.7489, 0.3553], ["Ga", 0.2357, 0.5008, 0.352], ["Ga", 0.513, 0.2504, 0.3538], ["Ga", 0.7473, 0.0072, 0.3555], ["Ga", 0.5123, 0.7557, 0.3524], ["Ga", 0.7563, 0.515, 0.3514], ["As", 0.125, 0.125, 0.31], ["Sb", 0.375, 0.375, 0.31], ["As", 0.125, 0.625, 0.31], ["Sb", 0.375, 0.875, 0.31], ["As", 0.625, 0.125, 0.31], ["Sb", 0.875, 0.375, 0.31], ["As", 0.625, 0.625, 0.31], ["Sb", 0.875, 0.875, 0.31], ["Ga", 0.0087, 0.0, 0.2657], ["Ga", 0.2413, 0.25, 0.2657], ["Ga", 0.0087, 0.5, 0.2657], ["Ga", 0.2413, 0.75, 0.2657], ["Ga", 0.5087, 0.0, 0.2657], ["Ga", 0.7413, 0.25, 0.2657], ["Ga", 0.5087, 0.5, 0.2657], ["Ga", 0.7413, 0.75, 0.2657], ["As", 0.125, 0.375, 0.2214], ["Sb", 0.375, 0.125, 0.2214], ["As", 0.125, 0.875, 0.2214], ["Sb", 0.375, 0.625, 0.2214], ["As", 0.625, 0.375, 0.2214], ["Sb", 0.875, 0.125, 0.2214], ["As", 0.625, 0.875, 0.2214], ["Sb", 0.875, 0.625, 0.2214], ["Ga", 0.0087, 0.25, 0.1771], ["Ga", 0.2413, 0.0, 0.1771], ["Ga", 0.0087, 0.75, 0.1771], ["Ga", 0.2413, 0.5, 0.1771], ["Ga", 0.5087, 0.25, 0.1771], ["Ga", 0.7413, 0.0, 0.1771], ["Ga", 0.5087, 0.75, 0.1771], ["Ga", 0.7413, 0.5, 0.1771], ["As", 0.125, 0.125, 0.1329], ["Sb", 0.375, 0.375, 0.1329], ["As", 0.125, 0.625, 0.1329], ["Sb", 0.375, 0.875, 0.1329], ["As", 0.625, 0.125, 0.1329], ["Sb", 0.875, 0.375, 0.1329], ["As", 0.625, 0.625, 0.1329], ["Sb", 0.875, 0.875, 0.1329], ["Ga", 0.9966, 0.0134, 0.0891], ["Ga", 0.2388, 0.2505, 0.0884], ["Ga", 0.0141, 0.4952, 0.0871], ["Ga", 0.2401, 0.7511, 0.0909], ["Ga", 0.5056, 0.0016, 0.0858], ["Ga", 0.7472, 0.2433, 0.0883], ["Ga", 0.5076, 0.5023, 0.0863], ["Ga", 0.7337, 0.7557, 0.0901], ["As", 0.1263, 0.3689, 0.0408], ["Sb", 0.3927, 0.1551, 0.0428], ["As", 0.1254, 0.8846, 0.0505], ["Sb", 0.3626, 0.6273, 0.0441], ["As", 0.6443, 0.3747, 0.0421], ["Sb", 0.8553, 0.1133, 0.0391], ["As", 0.6146, 0.8565, 0.0419], ["Sb", 0.8801, 0.64, 0.0481], ["Ga", 0.0067, 0.2317, 0.9992], ["Ga", 0.2273, 0.0366, 0.0188], ["Ga", 0.9774, 0.8021, 0.0093], ["Ga", 0.2381, 0.5064, 0.9959], ["Ga", 0.5549, 0.2716, 0.9867], ["Ga", 0.7334, 0.9478, 0.9914], ["Ga", 0.5243, 0.6943, 0.9972], ["Ga", 0.796, 0.4831, 0.0041], ["Si", 0.4974, 0.272, 0.8924], ["Si", 0.3066, 0.3265, 0.6116], ["O", 0.9183, 0.472, 0.8128], ["O", 0.8185, 0.7423, 0.6508], ["N", 0.1268, 0.1744, 0.7079], ["N", 0.8099, 0.9435, 0.534], ["N", 0.7307, 0.7399, 0.5802], ["N", 0.062, 0.9754, 0.7538], ["N", 0.6614, 0.9739, 0.9394], ["O", 0.5632, 0.4292, 0.6792], ["Si", 0.7466, 0.8185, 0.6832], ["N", 0.6583, 0.6409, 0.7902], ["O", 0.8962, 0.6971, 0.7838], ["Si", 0.7677, 0.4099, 0.5101], ["Si", 0.557, 0.1726, 0.732], ["Si", 0.5292, 0.3458, 0.4917], ["O", 0.3738, 0.8576, 0.8839], ["O", 0.3365, 0.7531, 0.5607], ["Si", 0.6027, 0.669, 0.592], ["O", 0.8603, 0.6499, 0.8566], ["O", 0.2416, 0.9999, 0.9243], ["O", 0.9745, 0.51, 0.5513], ["Si", 0.375, 0.4607, 0.8404], ["Si", 0.0189, 0.5058, 0.9478], ["O", 0.311, 0.7387, 0.4843], ["Si", 0.2991, 0.8812, 0.5714], ["Si", 0.3338, 0.415, 0.528], ["O", 0.1368, 0.1916, 0.9061], ["Si", 0.5103, 0.255, 0.5763], ["Si", 0.6388, 0.6343, 0.5072], ["O", 0.3829, 0.405, 0.641], ["N", 0.1846, 0.31, 0.6384], ["O", 0.154, 0.4628, 0.7487], ["Si", 0.0989, 0.4312, 0.6336], ["Si", 0.9406, 0.6067, 0.8204], ["Si", 0.8618, 0.1616, 0.849], ["N", 0.8936, 0.0406, 0.8208], ["O", 0.5221, 0.7571, 0.6157], ["O", 0.6617, 0.0777, 0.8077], ["N", 0.8307, 0.0249, 0.7497], ["O", 0.1598, 0.7526, 0.7483], ["N", 0.9665, 0.3619, 0.7067], ["Si", 0.9445, 0.1183, 0.6353], ["Si", 0.8948, 0.0441, 0.5556], ["Si", 0.5062, 0.0096, 0.5438], ["O", 0.0244, 0.0022, 0.9221], ["O", 0.1113, 0.5037, 0.6746], ["Si", 0.002, 0.2309, 0.7242], ["Si", 0.4754, 0.4715, 0.9501], ["O", 0.6187, 0.6866, 0.8697], ["N", 0.5967, 0.6199, 0.4595], ["N", 0.7829, 0.2671, 0.8211], ["Si", 0.6341, 0.4245, 0.6376], ["Si", 0.8448, 0.6866, 0.6065], ["Si", 0.8033, 0.0221, 0.4896], ["Si", 0.8955, 0.4442, 0.5835], ["O", 0.3962, 0.2245, 0.6013], ["Si", 0.5637, 0.6511, 0.8261], ["O", 0.206, 0.143, 0.5409], ["O", 0.6859, 0.0629, 0.4695], ["O", 0.4949, 0.5558, 0.9121], ["N", 0.4684, 0.3452, 0.5365], ["Si", 0.7156, 0.8429, 0.5443], ["Si", 0.2922, 0.4773, 0.7556], ["O", 0.5639, 0.1194, 0.9837], ["O", 0.78, 0.9543, 0.6769], ["O", 0.3627, 0.4203, 0.7192], ["N", 0.532, 0.3411, 0.9371], ["Si", 0.0618, 0.6104, 0.5673], ["Si", 0.0265, 0.2778, 0.9081], ["N", 0.8825, 0.8994, 0.9814], ["O", 0.829, 0.5476, 0.6063], ["Si", 0.3809, 0.8386, 0.836], ["N", 0.8737, 0.135, 0.5132], ["O", 0.9613, 0.5773, 0.7259], ["O", 0.8508, 0.887, 0.9024], ["Si", 0.1561, 0.7139, 0.9389], ["N", 0.4749, 0.0506, 0.7341], ["Si", 0.7886, 0.0692, 0.7046], ["O", 0.2719, 0.5447, 0.855], ["N", 0.2526, 0.3661, 0.5669], ["Si", 0.536, 0.0489, 0.943], ["O", 0.5618, 0.7436, 0.9474], ["Si", 0.8274, 0.5721, 0.8955], ["O", 0.241, 0.8887, 0.616], ["Si", 0.1951, 0.6567, 0.8475], ["O", 0.3448, 0.4522, 0.9619], ["O", 0.7246, 0.599, 0.9264], ["Si", 0.9492, 0.8962, 0.9367], ["Si", 0.3319, 0.8977, 0.9274], ["N", 0.43, 0.9614, 0.6594], ["Si", 0.2832, 0.7401, 0.7689], ["O", 0.0751, 0.6269, 0.825], ["O", 0.5745, 0.2559, 0.8523], ["O", 0.8761, 0.9447, 0.4586], ["O", 0.8089, 0.4447, 0.8788], ["O", 0.4361, 0.9538, 0.952], ["Si", 0.4905, 0.8252, 0.6572], ["O", 0.6755, 0.1435, 0.7084], ["O", 0.5575, 0.6393, 0.5463], ["O", 0.3648, 0.7722, 0.6696], ["O", 0.7033, 0.7615, 0.5019], ["O", 0.4017, 0.9724, 0.5716], ["Si", 0.1729, 0.1822, 0.6604], ["N", 0.2482, 0.3396, 0.4947], ["O", 0.94, 0.5905, 0.9222], ["N", 0.9553, 0.2704, 0.8637], ["Si", 0.8826, 0.3342, 0.6654], ["O", 0.0271, 0.0102, 0.5537], ["O", 0.4865, 0.536, 0.8308], ["Si", 0.5969, 0.6488, 0.915], ["O", 0.0442, 0.2857, 0.5327], ["Si", 0.2944, 0.893, 0.661], ["Si", 0.1679, 0.0489, 0.7299], ["Si", 0.441, 0.3681, 0.6841], ["Si", 0.1335, 0.0785, 0.9329], ["N", 0.963, 0.3746, 0.6239], ["O", 0.347, 0.5497, 0.5245], ["N", 0.779, 0.1147, 0.8858], ["Si", 0.7385, 0.7434, 0.7771], ["O", 0.933, 0.4469, 0.9807], ["N", 0.9862, 0.1973, 0.7704], ["N", 0.4463, 0.3889, 0.4553], ["O", 0.3972, 0.3551, 0.8718], ["N", 0.8274, 0.35, 0.5518], ["Si", 0.9142, 0.7025, 0.7328], ["O", 0.5971, 0.3268, 0.6049], ["Si", 0.3842, 0.9796, 0.7658], ["N", 0.891, 0.173, 0.6803], ["N", 0.1919, 0.933, 0.696], ["Si", 0.0516, 0.4784, 0.7167], ["O", 0.7375, 0.5403, 0.517], ["N", 0.1306, 0.5899, 0.9643], ["Si", 0.138, 0.0291, 0.5262], ["O", 0.7578, 0.3799, 0.6552], ["O", 0.5557, 0.1348, 0.5586], ["O", 0.0424, 0.7939, 0.9489], ["N", 0.4725, 0.226, 0.6928], ["O", 0.6087, 0.8153, 0.6817], ["O", 0.5972, 0.9082, 0.5503], ["N", 0.8574, 0.0921, 0.6004], ["O", 0.1111, 0.0444, 0.4791], ["O", 0.3989, 0.9627, 0.8142], ["O", 0.9594, 0.2342, 0.9476], ["Si", 0.7611, 0.9935, 0.9051], ["O", 0.4832, 0.7626, 0.8203], ["O", 0.9727, 0.7039, 0.59], ["Si", 0.9153, 0.2704, 0.519], ["O", 0.3233, 0.6122, 0.7581], ["O", 0.4676, 0.0138, 0.4974], ["N", 0.1391, 0.6592, 0.5314], ["N", 0.8798, 0.3639, 0.4765], ["O", 0.2157, 0.9217, 0.5359], ["O", 0.6174, 0.5496, 0.6167], ["O", 0.2688, 0.791, 0.951], ["O", 0.3606, 0.8463, 0.7521], ["O", 0.7347, 0.8665, 0.7993], ["O", 0.1327, 0.1101, 0.9817], ["O", 0.2942, 0.1204, 0.6645], ["O", 0.2731, 0.0613, 0.76], ["O", 0.0674, 0.4075, 0.918], ["N", 0.265, 0.7596, 0.82], ["O", 0.5822, 0.2476, 0.7717], ["Si", 0.8653, 0.3707, 0.8419], ["Si", 0.9576, 0.0614, 0.7745], ["Si", 0.77, 0.9989, 0.7958], ["O", 0.1253, 0.5325, 0.6027], ["Si", 0.0989, 0.8578, 0.7261], ["Si", 0.6498, 0.2172, 0.8144], ["O", 0.9897, 0.7932, 0.7083], ["O", 0.5492, 0.5349, 0.9859], ["O", 0.4879, 0.1368, 0.9082], ["O", 0.3287, 0.4144, 0.7968], ["Si", 0.2757, 0.6732, 0.5261], ["N", 0.7811, 0.7534, 0.7274], ["Si", 0.4193, 0.0886, 0.6846], ["N", 0.6668, 0.3286, 0.4871], ["O", 0.1602, 0.7063, 0.8909], ["O", 0.0796, 0.1106, 0.6334], ["Si", 0.1814, 0.276, 0.5338]]}, "structure_after_r2scan": {"lattice_angstrom": [[11.814, 0.0, 0.0], [0.0, 11.814, 0.0], [0.0, 0.0, 33.345]], "sites_fractional": [["Ga", 0.0086, 0.9934, 0.4423], ["Ga", 0.2989, 0.3032, 0.4451], ["Ga", 0.9743, 0.4462, 0.4434], ["Ga", 0.2527, 0.7565, 0.4368], ["Ga", 0.5409, 0.0115, 0.4517], ["Ga", 0.753, 0.2829, 0.4396], ["Ga", 0.5161, 0.5028, 0.4302], ["Ga", 0.6948, 0.7251, 0.4402], ["As", 0.133, 0.3721, 0.4002], ["Sb", 0.3886, 0.1291, 0.4061], ["As", 0.1262, 0.877, 0.3979], ["Sb", 0.3712, 0.6244, 0.3924], ["As", 0.6384, 0.3836, 0.3887], ["Sb", 0.8812, 0.135, 0.3999], ["As", 0.6184, 0.8759, 0.3989], ["Sb", 0.8779, 0.6262, 0.4075], ["Ga", 0.0129, 0.2529, 0.3537], ["Ga", 0.2511, 0.008, 0.3567], ["Ga", 0.009, 0.746, 0.3557], ["Ga", 0.2336, 0.4995, 0.3524], ["Ga", 0.5108, 0.2477, 0.3542], ["Ga", 0.7452, 0.0043, 0.3563], ["Ga", 0.5094, 0.7521, 0.3526], ["Ga", 0.756, 0.5137, 0.3523], ["As", 0.125, 0.125, 0.31], ["Sb", 0.375, 0.375, 0.31], ["As", 0.125, 0.625, 0.31], ["Sb", 0.375, 0.875, 0.31], ["As", 0.625, 0.125, 0.31], ["Sb", 0.875, 0.375, 0.31], ["As", 0.625, 0.625, 0.31], ["Sb", 0.875, 0.875, 0.31], ["Ga", 0.0087, 0.0, 0.2657], ["Ga", 0.2413, 0.25, 0.2657], ["Ga", 0.0087, 0.5, 0.2657], ["Ga", 0.2413, 0.75, 0.2657], ["Ga", 0.5087, 0.0, 0.2657], ["Ga", 0.7413, 0.25, 0.2657], ["Ga", 0.5087, 0.5, 0.2657], ["Ga", 0.7413, 0.75, 0.2657], ["As", 0.125, 0.375, 0.2214], ["Sb", 0.375, 0.125, 0.2214], ["As", 0.125, 0.875, 0.2214], ["Sb", 0.375, 0.625, 0.2214], ["As", 0.625, 0.375, 0.2214], ["Sb", 0.875, 0.125, 0.2214], ["As", 0.625, 0.875, 0.2214], ["Sb", 0.875, 0.625, 0.2214], ["Ga", 0.0087, 0.25, 0.1771], ["Ga", 0.2413, 0.0, 0.1771], ["Ga", 0.0087, 0.75, 0.1771], ["Ga", 0.2413, 0.5, 0.1771], ["Ga", 0.5087, 0.25, 0.1771], ["Ga", 0.7413, 0.0, 0.1771], ["Ga", 0.5087, 0.75, 0.1771], ["Ga", 0.7413, 0.5, 0.1771], ["As", 0.125, 0.125, 0.1329], ["Sb", 0.375, 0.375, 0.1329], ["As", 0.125, 0.625, 0.1329], ["Sb", 0.375, 0.875, 0.1329], ["As", 0.625, 0.125, 0.1329], ["Sb", 0.875, 0.375, 0.1329], ["As", 0.625, 0.625, 0.1329], ["Sb", 0.875, 0.875, 0.1329], ["Ga", 0.9968, 0.0128, 0.0886], ["Ga", 0.2395, 0.2494, 0.0883], ["Ga", 0.0152, 0.4944, 0.0873], ["Ga", 0.2409, 0.7505, 0.0908], ["Ga", 0.5061, 0.0014, 0.0857], ["Ga", 0.7473, 0.2422, 0.0882], ["Ga", 0.5084, 0.5014, 0.0863], ["Ga", 0.7344, 0.754, 0.0898], ["As", 0.1252, 0.3666, 0.041], ["Sb", 0.3914, 0.1527, 0.0423], ["As", 0.1256, 0.8826, 0.0502], ["Sb", 0.3612, 0.6241, 0.0445], ["As", 0.6414, 0.3715, 0.0428], ["Sb", 0.8535, 0.111, 0.0386], ["As", 0.6123, 0.855, 0.0425], ["Sb", 0.8801, 0.6362, 0.0481], ["Ga", 0.0012, 0.234, 0.9991], ["Ga", 0.2272, 0.0337, 0.0174], ["Ga", 0.9762, 0.7987, 0.0101], ["Ga", 0.2377, 0.5012, 0.9967], ["Ga", 0.5485, 0.2639, 0.9882], ["Ga", 0.7309, 0.9446, 0.9916], ["Ga", 0.5239, 0.6911, 0.9986], ["Ga", 0.7957, 0.4765, 0.0054], ["Si", 0.4958, 0.2679, 0.8939], ["Si", 0.3, 0.3167, 0.6128], ["O", 0.9135, 0.4652, 0.8133], ["O", 0.8114, 0.7308, 0.6523], ["N", 0.1198, 0.1644, 0.7086], ["N", 0.8068, 0.9345, 0.5348], ["N", 0.726, 0.73, 0.5813], ["N", 0.0548, 0.9654, 0.7543], ["N", 0.6583, 0.9677, 0.9396], ["O", 0.5546, 0.4212, 0.6806], ["Si", 0.7397, 0.8082, 0.6845], ["N", 0.6573, 0.6313, 0.7931], ["O", 0.8931, 0.6891, 0.7846], ["Si", 0.7637, 0.4022, 0.511], ["Si", 0.5494, 0.163, 0.7329], ["Si", 0.525, 0.3361, 0.4924], ["O", 0.3708, 0.8506, 0.8849], ["O", 0.3304, 0.7424, 0.5613], ["Si", 0.5973, 0.66, 0.5931], ["O", 0.8589, 0.6432, 0.8578], ["O", 0.2388, 0.9938, 0.9261], ["O", 0.9677, 0.4997, 0.5531], ["Si", 0.3707, 0.4562, 0.8424], ["Si", 0.018, 0.4982, 0.9488], ["O", 0.3013, 0.7281, 0.4848], ["Si", 0.2943, 0.8707, 0.5723], ["Si", 0.3293, 0.4055, 0.5288], ["O", 0.1336, 0.1849, 0.9063], ["Si", 0.5045, 0.2457, 0.5776], ["Si", 0.6344, 0.6262, 0.5083], ["O", 0.3729, 0.3954, 0.6431], ["N", 0.1766, 0.297, 0.6384], ["O", 0.1472, 0.453, 0.7506], ["Si", 0.0915, 0.4185, 0.6347], ["Si", 0.9375, 0.5993, 0.8212], ["Si", 0.8578, 0.1546, 0.8495], ["N", 0.8871, 0.0322, 0.8217], ["O", 0.5172, 0.7485, 0.6168], ["O", 0.6568, 0.0699, 0.8097], ["N", 0.8237, 0.018, 0.7507], ["O", 0.1519, 0.7434, 0.75], ["N", 0.9591, 0.3519, 0.7085], ["Si", 0.9362, 0.1098, 0.6359], ["Si", 0.8901, 0.0363, 0.5565], ["Si", 0.502, 0.0002, 0.5452], ["O", 0.0217, 0.9961, 0.9239], ["O", 0.107, 0.489, 0.676], ["Si", 0.9955, 0.2207, 0.7255], ["Si", 0.4769, 0.4669, 0.9521], ["O", 0.6132, 0.6856, 0.8712], ["N", 0.5935, 0.6127, 0.4605], ["N", 0.7778, 0.2598, 0.8219], ["Si", 0.6269, 0.416, 0.6394], ["Si", 0.8388, 0.6756, 0.608], ["Si", 0.8003, 0.013, 0.4903], ["Si", 0.8885, 0.4332, 0.585], ["O", 0.3906, 0.2157, 0.6028], ["Si", 0.5598, 0.6458, 0.8277], ["O", 0.2015, 0.1343, 0.543], ["O", 0.6828, 0.0539, 0.4702], ["O", 0.4921, 0.5539, 0.9148], ["N", 0.4642, 0.3348, 0.5373], ["Si", 0.7121, 0.8342, 0.5454], ["Si", 0.2855, 0.4685, 0.7575], ["O", 0.565, 0.1119, 0.9848], ["O", 0.7728, 0.9438, 0.678], ["O", 0.3563, 0.4097, 0.7216], ["N", 0.5333, 0.3369, 0.9386], ["Si", 0.0554, 0.5991, 0.569], ["Si", 0.0231, 0.2709, 0.9081], ["N", 0.8787, 0.8926, 0.9822], ["O", 0.8225, 0.5367, 0.608], ["Si", 0.3765, 0.8313, 0.8368], ["N", 0.8703, 0.1261, 0.5138], ["O", 0.9565, 0.5681, 0.7264], ["O", 0.8482, 0.8816, 0.9034], ["Si", 0.1533, 0.7081, 0.9398], ["N", 0.4679, 0.0411, 0.735], ["Si", 0.7808, 0.0598, 0.7053], ["O", 0.2681, 0.5397, 0.858], ["N", 0.2488, 0.357, 0.5679], ["Si", 0.534, 0.0431, 0.9439], ["O", 0.5646, 0.7403, 0.9494], ["Si", 0.825, 0.5645, 0.8962], ["O", 0.2358, 0.8776, 0.6168], ["Si", 0.1907, 0.6505, 0.8489], ["O", 0.3479, 0.443, 0.9652], ["O", 0.7221, 0.5929, 0.9268], ["Si", 0.9461, 0.8902, 0.9379], ["Si", 0.3295, 0.8915, 0.9284], ["N", 0.424, 0.9512, 0.6608], ["Si", 0.2762, 0.7317, 0.7701], ["O", 0.072, 0.6178, 0.8262], ["O", 0.5703, 0.2486, 0.8533], ["O", 0.8727, 0.9357, 0.4592], ["O", 0.8054, 0.4373, 0.8796], ["O", 0.4336, 0.9485, 0.953], ["Si", 0.4845, 0.8154, 0.6585], ["O", 0.6671, 0.133, 0.7089], ["O", 0.553, 0.6301, 0.5475], ["O", 0.359, 0.7617, 0.6706], ["O", 0.6986, 0.7535, 0.5031], ["O", 0.3976, 0.9612, 0.5728], ["Si", 0.1656, 0.1701, 0.661], ["N", 0.2432, 0.3298, 0.4957], ["O", 0.9364, 0.5809, 0.9238], ["N", 0.9512, 0.264, 0.864], ["Si", 0.8749, 0.3243, 0.6672], ["O", 0.0225, 0.0025, 0.5554], ["O", 0.4822, 0.5315, 0.8334], ["Si", 0.5954, 0.6457, 0.9163], ["O", 0.0393, 0.2761, 0.5343], ["Si", 0.2884, 0.8823, 0.6619], ["Si", 0.161, 0.0389, 0.7306], ["Si", 0.4331, 0.3587, 0.6858], ["Si", 0.1306, 0.0733, 0.9338], ["N", 0.9548, 0.3631, 0.6256], ["O", 0.3419, 0.5401, 0.5246], ["N", 0.7771, 0.111, 0.8876], ["Si", 0.7345, 0.7347, 0.7785], ["O", 0.9338, 0.4377, 0.9825], ["N", 0.9822, 0.1877, 0.7718], ["N", 0.4419, 0.3797, 0.4562], ["O", 0.3955, 0.3515, 0.8741], ["N", 0.822, 0.3402, 0.5525], ["Si", 0.9087, 0.6927, 0.7333], ["O", 0.5902, 0.3184, 0.6066], ["Si", 0.3775, 0.9704, 0.7666], ["N", 0.8827, 0.1639, 0.6813], ["N", 0.1858, 0.9221, 0.6968], ["Si", 0.0459, 0.4673, 0.7181], ["O", 0.7334, 0.5323, 0.5183], ["N", 0.1291, 0.5835, 0.965], ["Si", 0.1335, 0.0208, 0.5279], ["O", 0.7499, 0.3708, 0.6576], ["O", 0.5505, 0.125, 0.5607], ["O", 0.0398, 0.7882, 0.9506], ["N", 0.4644, 0.2166, 0.6941], ["O", 0.6019, 0.8043, 0.6835], ["O", 0.5938, 0.8996, 0.5516], ["N", 0.849, 0.0851, 0.6009], ["O", 0.1072, 0.0367, 0.4808], ["O", 0.3924, 0.9554, 0.8151], ["O", 0.9549, 0.2272, 0.9474], ["Si", 0.7585, 0.9881, 0.9054], ["O", 0.4795, 0.7566, 0.8206], ["O", 0.9671, 0.6926, 0.5921], ["Si", 0.9109, 0.2615, 0.52], ["O", 0.316, 0.6036, 0.7595], ["O", 0.4646, 0.0068, 0.4987], ["N", 0.1324, 0.647, 0.5328], ["N", 0.8767, 0.3571, 0.4774], ["O", 0.2107, 0.9126, 0.537], ["O", 0.611, 0.5414, 0.6184], ["O", 0.2666, 0.7844, 0.9519], ["O", 0.3538, 0.8369, 0.7532], ["O", 0.7283, 0.8586, 0.7999], ["O", 0.1299, 0.1083, 0.9822], ["O", 0.287, 0.1087, 0.6652], ["O", 0.266, 0.0512, 0.7607], ["O", 0.0661, 0.3994, 0.9193], ["N", 0.2603, 0.7521, 0.8212], ["O", 0.5761, 0.2382, 0.7726], ["Si", 0.8607, 0.3635, 0.8423], ["Si", 0.9515, 0.0523, 0.7754], ["Si", 0.7639, 0.991, 0.7967], ["O", 0.118, 0.5208, 0.6043], ["Si", 0.0924, 0.8479, 0.7269], ["Si", 0.6444, 0.2097, 0.8151], ["O", 0.9838, 0.7832, 0.7087], ["O", 0.5502, 0.5316, 0.9879], ["O", 0.4839, 0.1335, 0.9104], ["O", 0.3225, 0.4091, 0.7993], ["Si", 0.2688, 0.6626, 0.5269], ["N", 0.7755, 0.7435, 0.7287], ["Si", 0.4122, 0.079, 0.6854], ["N", 0.6631, 0.3231, 0.4871], ["O", 0.1536, 0.7028, 0.8918], ["O", 0.0706, 0.0978, 0.635], ["Si", 0.1768, 0.267, 0.5351]]}, "definitions": "The barrier for holes is the channel's valence edge less the insulator's, and that for electrons is the insulator's conduction edge less the channel's. By our own rule, the glass's valence edge passes over one filled level for every 20 anions, which in oxides usually puts it 0.2 to 0.7 eV under the highest, and with nitrogen can put it further. Its conduction edge passes over up to as many empty levels that are spread over fewer than ten atoms.", "run_times": ["r²SCAN and HSE06 on the channel's crystal in our DFT code (8 atoms): 91 s on 16 vCPUs (AMD EPYC).", "melt, quench and vibrations of the glass with PET-MAD, 6 runs (118 atoms): 2,823 to 2,901 s each on 4 vCPUs (AMD EPYC).", "r²SCAN relaxation of the glass in our DFT code, 6 runs (118 atoms): 81 to 374 s each on 16 vCPUs (AMD EPYC, Intel Xeon).", "levels of the glass in our DFT code, once with HSE06 and twice with dielectric-dependent PBE0, 6 runs (118 atoms): 159 to 203 s each on 16 vCPUs (AMD EPYC).", "melt and quench of the insulator on the channel with PET-MAD, 10 runs (268 atoms): 738 to 1,572 s each on 16 vCPUs (AMD EPYC, Intel Xeon).", "r²SCAN relaxation of the stack in our DFT code, 10 runs (268 atoms): 300 to 610 s each on 16 vCPUs (AMD EPYC, Intel Xeon)."]}